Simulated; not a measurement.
{"series": "Loss of L from GaEt3L as a neutral molecule, in the gas", "what_changes": "the ligand L", "about": "These values are gathered from the members' own records, and the series may have further members that aren't given here. A pair of members is compared in the methods that have both. The methods disagree on it if two put it in opposite orders, each by more than any stated margin, and it's otherwise too close to tell if one is within that margin. Signs are counted likewise. A percentage is null where the mean size is within the margin. Agreement between methods doesn't show that they're right.", "quantities": [{"quantity": "the reaction's enthalpy at 298 K, in kJ/mol", "methods_and_checks": ["Single points, in Gaussian bases, on PBE0-D3(BJ) structures, with shared vibrational and spin–orbit terms. CCSD(T) is in a triple-zeta basis, with MP2's correction to quadruple zeta. A member may never have been made. The check that follows covers only the members that are marked as within it. On 25 measured binding enthalpies of neutral ligands (mostly CO on transition metals, and amines and ethers on group 13), ωB97M-V is off by a mean of 13 kJ/mol (12%), and misses the marks that were set beforehand."], "members": [{"member": "GaEt3(C2H4) (L = C2H4, ethylene)", "note": "It's within the check. In the lowest form found, C2H4 is only loosely held, over 1.3 times the sum of the covalent radii from the centre.", "ωB97M-V": 27.1, "PBE0-D3(BJ)": 26.8, "r²SCAN-D4": 27.5, "ωB97M(2)": 25.7, "CCSD(T)": 25.8}, {"member": "GaEt3(CO) (L = CO, carbonyl)", "note": "It's within the check.", "ωB97M-V": 17.8, "PBE0-D3(BJ)": 21.7, "r²SCAN-D4": 24.8, "ωB97M(2)": 19.7, "CCSD(T)": 18.6}, {"member": "GaEt3(PH3) (L = PH3, phosphine)", "note": "It's within the check.", "ωB97M-V": 31.8, "PBE0-D3(BJ)": 38.1, "r²SCAN-D4": 36.5, "ωB97M(2)": 33.9, "CCSD(T)": 33.9}, {"member": "GaEt3(PMe3) (L = PMe3, trimethylphosphine)", "note": "It's within the check.", "ωB97M-V": 77.1, "PBE0-D3(BJ)": 86.3, "r²SCAN-D4": 83.5, "ωB97M(2)": 79.5, "CCSD(T)": 80.4}, {"member": "GaEt3(AsH3) (L = AsH3, arsine)", "note": "It's within the check.", "ωB97M-V": 26.3, "PBE0-D3(BJ)": 30.3, "r²SCAN-D4": 27.0, "ωB97M(2)": 28.1, "CCSD(T)": 28.6}, {"member": "GaEt3(NH3) (L = NH3, ammine)", "note": "It's within the check.", "ωB97M-V": 66.4, "PBE0-D3(BJ)": 66.5, "r²SCAN-D4": 68.9, "ωB97M(2)": 68.0, "CCSD(T)": 68.7}, {"member": "GaEt3(NH2Me) (L = NH2Me, methylamine)", "note": "It's within the check.", "ωB97M-V": 80.3, "PBE0-D3(BJ)": 79.0, "r²SCAN-D4": 81.9, "ωB97M(2)": 82.7, "CCSD(T)": 84.4}, {"member": "GaEt3(NHMe2) (L = NHMe2, dimethylamine)", "note": "It's within the check.", "ωB97M-V": 86.0, "PBE0-D3(BJ)": 82.2, "r²SCAN-D4": 85.5, "ωB97M(2)": 88.6, "CCSD(T)": 91.4}, {"member": "GaEt3(NMe3) (L = NMe3, trimethylamine)", "note": "It's within the check.", "ωB97M-V": 84.8, "PBE0-D3(BJ)": 78.1, "r²SCAN-D4": 81.3, "ωB97M(2)": 87.1, "CCSD(T)": 90.7}, {"member": "GaEt3(py) (L = py, pyridine)", "note": "It's within the check.", "ωB97M-V": 80.2, "PBE0-D3(BJ)": 78.5, "r²SCAN-D4": 82.2, "ωB97M(2)": 84.0, "CCSD(T)": 85.1}, {"member": "GaEt3(NCMe) (L = NCMe, acetonitrile)", "note": "It's within the check. ", "ωB97M-V": 44.5, "PBE0-D3(BJ)": 43.6, "r²SCAN-D4": 47.1, "ωB97M(2)": 46.7, "CCSD(T)": 46.4}, {"member": "GaEt3(OH2) (L = OH2, aqua)", "note": "It's within the check.", "ωB97M-V": 38.4, "PBE0-D3(BJ)": 35.1, "r²SCAN-D4": 40.6, "ωB97M(2)": 37.8, "CCSD(T)": 37.5}, {"member": "GaEt3(OMe2) (L = OMe2, dimethyl ether)", "note": "It's within the check.", "ωB97M-V": 53.0, "PBE0-D3(BJ)": 46.1, "r²SCAN-D4": 50.4, "ωB97M(2)": 53.4, "CCSD(T)": 55.4}, {"member": "GaEt3(thf) (L = thf, tetrahydrofuran)", "note": "It's within the check.", "ωB97M-V": 62.4, "PBE0-D3(BJ)": 55.1, "r²SCAN-D4": 59.9, "ωB97M(2)": 62.9, "CCSD(T)": 64.7}, {"member": "GaEt3(SMe2) (L = SMe2, dimethyl sulfide)", "note": "It's within the check.", "ωB97M-V": 56.9, "PBE0-D3(BJ)": 59.4, "r²SCAN-D4": 59.3, "ωB97M(2)": 58.2, "CCSD(T)": 59.3}], "agreement": {"margin": 4.0, "all methods": {"on_each_member's_sign": {"agree": 15, "disagree": 0}, "on_each_pair's_order": {"agree": 87, "disagree": 4, "too_close_to_tell": 14}}, "PBE0-D3(BJ) against ωB97M-V": {"on_each_member's_sign": {"agree": 15, "disagree": 0}, "on_each_pair's_order": {"agree": 89, "disagree": 3, "too_close_to_tell": 13}, "mean_difference": -0.413, "mean_absolute_difference_as_percent_of_the_mean_size": 7.0, "mean_absolute_difference_in_changes_between_members_as_percent_of_their_mean_size": 20.7}, "r²SCAN-D4 against ωB97M-V": {"on_each_member's_sign": {"agree": 15, "disagree": 0}, "on_each_pair's_order": {"agree": 88, "disagree": 0, "too_close_to_tell": 17}, "mean_difference": 1.56, "mean_absolute_difference_as_percent_of_the_mean_size": 5.0, "mean_absolute_difference_in_changes_between_members_as_percent_of_their_mean_size": 12.8}, "ωB97M(2) against ωB97M-V": {"on_each_member's_sign": {"agree": 15, "disagree": 0}, "on_each_pair's_order": {"agree": 96, "disagree": 0, "too_close_to_tell": 9}, "mean_difference": 1.55, "mean_absolute_difference_as_percent_of_the_mean_size": 3.3, "mean_absolute_difference_in_changes_between_members_as_percent_of_their_mean_size": 5.3}, "CCSD(T) against ωB97M-V": {"on_each_member's_sign": {"agree": 15, "disagree": 0}, "on_each_pair's_order": {"agree": 97, "disagree": 0, "too_close_to_tell": 8}, "mean_difference": 2.53, "mean_absolute_difference_as_percent_of_the_mean_size": 5.1, "mean_absolute_difference_in_changes_between_members_as_percent_of_their_mean_size": 8.3}}}, {"quantity": "the length of the bond that breaks, in Å", "methods_and_checks": ["Relaxed in PBE0-D3(BJ), in the DFT code. On 33 measured gas-phase bond lengths, PBE0-D3(BJ) is off by a mean of 0.009 Å (0.5%), and passes the marks that were set beforehand."], "members": [{"member": "GaEt3(CO) (L = CO, carbonyl)", "PBE0-D3(BJ)": 2.381}, {"member": "GaEt3(PH3) (L = PH3, phosphine)", "PBE0-D3(BJ)": 2.643}, {"member": "GaEt3(PMe3) (L = PMe3, trimethylphosphine)", "PBE0-D3(BJ)": 2.501}, {"member": "GaEt3(AsH3) (L = AsH3, arsine)", "PBE0-D3(BJ)": 2.793}, {"member": "GaEt3(NH3) (L = NH3, ammine)", "PBE0-D3(BJ)": 2.194}, {"member": "GaEt3(NH2Me) (L = NH2Me, methylamine)", "PBE0-D3(BJ)": 2.164}, {"member": "GaEt3(NHMe2) (L = NHMe2, dimethylamine)", "PBE0-D3(BJ)": 2.174}, {"member": "GaEt3(NMe3) (L = NMe3, trimethylamine)", "PBE0-D3(BJ)": 2.207}, {"member": "GaEt3(py) (L = py, pyridine)", "PBE0-D3(BJ)": 2.154}, {"member": "GaEt3(NCMe) (L = NCMe, acetonitrile)", "PBE0-D3(BJ)": 2.229}, {"member": "GaEt3(OH2) (L = OH2, aqua)", "PBE0-D3(BJ)": 2.265}, {"member": "GaEt3(OMe2) (L = OMe2, dimethyl ether)", "PBE0-D3(BJ)": 2.23}, {"member": "GaEt3(thf) (L = thf, tetrahydrofuran)", "PBE0-D3(BJ)": 2.177}, {"member": "GaEt3(SMe2) (L = SMe2, dimethyl sulfide)", "PBE0-D3(BJ)": 2.595}]}]}